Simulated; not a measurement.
{"formula": "CH5B9Br5Cs", "space_group": "P4/nmm", "property": "lattice thermal conductivity", "of": {"temperature_K": 600}, "method": {"name": "the phonons' Boltzmann equation with three-phonon, four-phonon and isotope scattering, and wave-like tunnelling between branches, on forces from r²SCAN+rVV10", "program": "The DFT code, phono3py 4.13 and FourPhonon 1.3, with our own scripts for the force constants", "known_error": "In our tests near 300 K, some in PBEsol, crystals that were too anharmonic for this method or had imaginary modes came out at 0.3 to 4 times the measured value."}, "notes": ["An element's sites are numbered in the order in which the structure lists them.", "Wavevectors q are in the reciprocal axes of the conventional cell.", "The remaining notes are on the crystal's structure and ground state.", "The gap in r²SCAN+rVV10 is typically 20 to 30% too narrow, by our tests."], "caution": "Some of these results are doubtful; see the notes after them.", "values": {"conductivity_W_per_m_K": null}, "structure": {"origin_choice": 2, "cell": {"a": 8.376, "c": 10.393}, "sites": [["Cs", "2a", 0.75, 0.25, 0], ["B", "2c", 0.25, 0.25, 0.1943], ["B", "8i", 0.25, 0.0943, 0.4428], ["B", "8j", 0.1407, 0.1407, 0.2979], ["C", "2c", 0.25, 0.25, 0.5313], ["H", "2c", 0.25, 0.25, 0.6348], ["H", "8i", 0.25, 0.5356, 0.4875], ["Br", "2c", 0.25, 0.25, 0.0078], ["Br", "8j", 0.0134, 0.0134, 0.773]], "relaxed_in": "r²SCAN+rVV10", "starting_structure": "a measured one from the Crystallography Open Database"}, "ground_state": {"method": "r²SCAN+rVV10", "program": "dft", "energy_above_hull_meV_per_atom": 52, "magnetic_order": "none"}, "notes_on_the_results": {"notes": ["The conductivity isn't settled, since the calculation gives its phonons a mean width of 9.3% of their frequencies, which is too wide for the method, whose limit is 8%. That width may be the method's error, since the crystal has stiff bonds, with phonons up to 3253 cm⁻¹, and where such bonds swing, as in a molecular ion, this method can overstate four-phonon scattering. Without four-phonon scattering, whose calculated rates are unsure once they are so high, the mean width would be 3.8%. The fitted force constants give no imaginary phonon.", "Much of the heat would pass by tunnelling between modes, which this method overestimates in a crystal of weakly bound layers, chains or molecules. The solution itself came to 0.56 W/(m K), as a mean over directions. That and the figures below may be far off, and count as no values. In our tests, crystals that were too anharmonic mostly came out at 0.4 to 0.9 times their measured conductivities, but CuI at 4 times. The force constants were fitted to the forces in 34 randomly displaced supercells, with Born charges found by perturbation theory with r²SCAN.", "By direction, the solution came to 0.52 W/(m K) in the plane of a and b, and 0.64 along c. The lowest isn't settled, since much of it is tunnelling between modes, which this method overestimates across weakly bound layers or chains.", "The heat capacity is 1.85 MJ/(m³ K). In displacements as large as classical thermal motion's, the cubic forces are 23% of the harmonic ones. The strongest bonds set that figure, which says little of a loosely held atom. Over all the modes, most of which carry little heat, the phonons' widths are on average 9.3% of their frequencies, and would be 3.8% without four-phonon scattering. Four-phonon collisions make 18% of the scattering of those that carry the heat.", "Half of the heat is carried by phonons below 19 cm⁻¹, and nine tenths below 203, in a spectrum that reaches 3253 and whose widest gap runs from 1167 to 2683. Half is carried by free paths of over 4.0 nm, in modes that hold 0.51% of the heat capacity. Half is carried by phonons that are faster than 1.3 km/s, and half by those that live longer than 2.8 ps. These medians follow whichever modes still carry the heat, so more scattering can raise them.", "By frequency, in steps of 50 cm⁻¹ from zero, the shares of the heat are 84, 5, 1, 0, 2 and 6%, with 2% above 300. By branch, counted from the lowest at each wavevector, the first 6 carry 30, 20, 19, 3, 6 and 0%, and the other 120 together 23%.", "These are the 8 modes with the largest shares of the heat on this mesh of 125 wavevectors, each with its number of equivalent wavevectors, its frequency, speed and lifetime, and their joint share: branch 3 at q = (1/5, 0, 0), ×4, 18 cm⁻¹, 2.1 km/s, 7.8 ps, 11.8%; branch 1 at q = (1/5, 0, 0), ×4, 13 cm⁻¹, 1.5 km/s, 7.3 ps, 6.0%; branch 1 at q = (1/5, 0, 1/5), ×8, 10 cm⁻¹, 1.0 km/s, 7.8 ps, 4.4%; branch 1 at q = (1/5, 0, 2/5), ×8, 17 cm⁻¹, 1.6 km/s, 3.8 ps, 3.9%; branch 2 at q = (1/5, 0, 0), ×4, 14 cm⁻¹, 1.6 km/s, 4.3 ps, 3.7%; branch 2 at q = (1/5, 1/5, 1/5), ×8, 17 cm⁻¹, 1.5 km/s, 3.5 ps, 3.7%; branch 2 at q = (1/5, 0, 1/5), ×8, 17 cm⁻¹, 1.5 km/s, 3.0 ps, 3.5%; branch 3 at q = (0, 0, 1/5), ×2, 15 cm⁻¹, 2.2 km/s, 5.0 ps, 3.1%. The modes nearest Γ also stand for the longer waves that the mesh misses, so their shares, and those of the lowest frequencies, depend on the mesh. The four-phonon rates are sampled at random, so the lifetime and share of a mode that is scattered mostly that way can be far off.", "It would be 6% higher without four-phonon scattering, 2% higher with one isotope of each element, and the same by relaxation times. Tunnelling between modes gives 81% of it, or 0.46 W/(m K), which is left out of the shares of the heat above. Our own correction for the longest sound waves, which phono3py's mesh samples poorly, gives 4% of the conductivity. In grains of 100 nm, whose walls scatter every phonon, it is 0.56 W/(m K), or 100% as much. That includes 0.46 W/(m K) of tunnelling, which was calculated again with the walls' scattering added to the modes' widths. Of the heat in those grains, tunnelling aside, half is carried below 20 cm⁻¹ and nine tenths below 206, and the lowest three branches carry 67%. Tunnelling isn't calculated again for the mean values without four-phonon scattering and with one isotope of each element, but is held at 0.46 W/(m K).", "By the fitted force constants, the lowest optical mode at Γ is 19 cm⁻¹, with 65% of its kinetic energy on Br (46% on Br2 and 19% on Br1) and 28% on Cs; and the lowest mode of the waves that double the cell, at R, is 18 cm⁻¹, with 63% of its kinetic energy on Br (46% on Br2 and 17% on Br1), 22% on Cs and 13% on B. Under 40 cm⁻¹ the fit can be off by tens of cm⁻¹, and can hide a weak instability. A mode can be low because its atoms are heavy, so these shares needn't show which atom is held most loosely.", "At 600 K its phonons are strongly damped. Heat then also shifts their frequencies, which is left out, and can change the value by a third or more. The widths and the four-phonon share may be too high, and the conductivity too low, since the crystal has stiff bonds, with phonons up to 3253 cm⁻¹, and where such bonds swing, as in a molecular ion, this method can overstate four-phonon scattering. Hydrogen's zero-point motion is large, and its effect on the force constants is left out. In our test, r²SCAN gave LiH 1.5 times its measured conductivity, and NaH 3 times a pressed pellet's.", "A separate calculation of its harmonic spectrum, by frozen waves, found no imaginary mode at its own wavevectors."]}, "run_times": {"this_property": ["Drawing of randomly displaced supercells: 3 s on 4 vCPUs (AMD EPYC).", "r²SCAN+rVV10 single point, 38 runs: from 6 s (126 atoms, 1 k-point) to 40 s (210 atoms, 4 k-points) on 16 vCPUs (AMD EPYC), summing to 11 min.", "r²SCAN DFPT permittivity and Born charges with their ground state (42 atoms, 3×3×3 k-mesh, further k-points of its own for the field's response): 16 s on 16 vCPUs (AMD EPYC).", "phono3py and FourPhonon, phonon Boltzmann transport with three-phonon scattering and randomly sampled four-phonon processes, after a fit of force constants to given forces (42 atoms, 125 three-phonon q-points): 4.9 min on 16 vCPUs (AMD EPYC).", "Together these used 4.3 vCPU-hours."]}}